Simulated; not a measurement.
{"formula": "MgPd2Au2", "space_group": "C2/m", "property": "Bader charges", "method": {"name": "r²SCAN, with Bader's analysis of the density", "program": "our DFT code", "known_error": "In our tests on over 100 crystals, our DFT code's and VASP's mean charges of an element differed by 0.01 e in the median, and by about 0.3 e at most, in perchlorates, where our DFT code's match a calculation with all the electrons."}, "notes": ["Sites are numbered by element in the order of the structure's list, and are given only where an element's atoms differ by 0.05 e or more.", "A Bader charge is not an oxidation state: in a salt it's usually smaller, and in an alloy it also counts how the atoms share the space.", "Our own script averages the atoms' charges, and gives any maximum of the density on a bond between two like atoms of a non-metal or metalloid to those atoms.", "Electrons between the atoms, as in an electride, count as an atom's unless the density has a maximum there.", "The values leave out spin–orbit coupling."], "structure": {"cell": {"a": 8.96, "b": 4.017, "c": 9.013, "beta": 90}, "sites": [["Mg", "4i", 0.2463, 0, 0.2458], ["Pd", "4i", 0.3512, 0, 0.9491], ["Pd", "4i", 0.4509, 0, 0.6512], ["Au", "4i", 0.053, 0, 0.8513], ["Au", "4i", 0.15, 0, 0.5498]], "relaxed_in": "r²SCAN", "starting_structure": "a calculated one from the Alexandria database"}, "values": {"mean_charges_e": {"Mg": 1.63, "Pd": -0.32, "Au": -0.5}, "charges_of_unlike_sites_e": {"Pd1": -0.35, "Pd2": -0.29, "Au1": -0.55, "Au2": -0.44}, "mean_basin_volumes_Å3": {"Mg": 5.5, "Pd": 17.7, "Au": 20.1}}, "ground_state": {"method": "r²SCAN", "program": "our DFT code", "energy_above_hull_meV_per_atom": 41, "magnetic_order": "none"}, "run_times": {"this_property": ["Our DFT code, r²SCAN single point with Bader charges (10 atoms, 576 k-points): 17 s on 16 vCPUs (AMD EPYC)."]}}